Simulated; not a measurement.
{"formula": "Hf2Co3Ir", "space_group": "R-3m", "property": "electric field gradients and quadrupole couplings", "method": {"name": "r²SCAN", "program": "dft", "known_error": "These runs use the DFT code's usual PAW data, as the ground state did."}, "notes": ["The gradients are for atoms at rest. Vzz is the tensor's principal value of largest size. A coupling is the size of eQVzz/h, for the isotope's tabulated quadrupole moment Q (Stone, IAEA, INDC(NDS)-0833, 2021).", "Spin–orbit coupling is left out, which can move the gradients at and beside Hf and Ir. In our tests it moved some heavy elements' by next to nothing, and Bi's in Bi₂Se₃ by over half.", "The gradients are those of the magnetic state, whose order, uneven filling of the orbitals or slight distortion can give a site a gradient or an asymmetry that the structure's symmetry forbids. Where it makes a site's atoms differ, the largest is given. An NQR line leaves out the hyperfine field of that order, which would split it.", "The remaining notes are on the crystal's structure and ground state.", "r²SCAN puts the magnetic metals Cr, Fe and Co too low in energy beside many of their compounds, so one that has been made can seem unstable, most of all where that element is among its competing phases.", "r²SCAN can give a metal moments that are too large, or that the real one lacks, and can choose the wrong order."], "caution": "Some of these results are doubtful; see the notes after them.", "values": {"sites": {"Hf": {"Vzz_1e21_V_per_m2": 2.78, "asymmetry": 0.0, "isotope": "177Hf", "quadrupole_coupling_size_MHz": 226, "highest_NQR_line_MHz": 48.5}, "Co": {"Vzz_1e21_V_per_m2": 4.82, "asymmetry": 0.55, "isotope": "59Co", "quadrupole_coupling_size_MHz": 49.0, "highest_NQR_line_MHz": 10.2}, "Ir": {"Vzz_1e21_V_per_m2": -22.1, "asymmetry": 0.0, "Vzz_axis": "along c", "isotope": "191Ir", "quadrupole_coupling_size_MHz": 436, "highest_NQR_line_MHz": 218}}}, "structure": {"cell": {"a": 4.791, "c": 13.214}, "sites": [["Hf", "6c", 0, 0, 0.386], ["Co", "9d", 0.5, 0, 0.5], ["Ir", "3a", 0, 0, 0]], "relaxed_in": "r²SCAN", "starting_structure": "a calculated one from the Alexandria database"}, "ground_state": {"method": "r²SCAN", "program": "dft", "energy_above_hull_meV_per_atom": 36, "magnetic_order": "ferromagnetic"}, "notes_on_the_results": {"notes": ["By Löwdin's projections in the DFT code, Ir's d orbitals hold 8.03 electrons, and dxy + dx²−y² − (dxz + dyz)/2 − dz² is +0.05, with z along the axis of Vzz. These counts move charge from anions to cations, so they compare only between sites with like neighbours, and to about 0.03 electron. A positive imbalance makes Vzz more positive, but uneven p orbitals, which aren't counted, often outweigh it.", "The gradient at Ir is less sure than the known error says.", "At Hf and Co, a coarser mesh of k-points may change the gradient by up to a quarter, or by 0.04 × 10²¹ V/m² where it is small."]}, "run_times": {"this_property": ["r²SCAN single point with electric field gradients (6 atoms, 17×17×17 k-mesh, spin-polarised): 2.1 min on 16 vCPUs (Intel Xeon).", "r²SCAN single point with electric field gradients on a coarser k-mesh as a check (6 atoms, 13×13×13 k-mesh, spin-polarised): 1.8 min on 4 vCPUs (Intel Xeon).", "r²SCAN single point (6 atoms, 1,296 k-points, spin-polarised): 1.8 min on 4 vCPUs (AMD EPYC).", "Together these used 48 vCPU-minutes."]}}